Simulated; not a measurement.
{"defect": "a regular N atom, as a place where a carrier may trap itself", "place": "6.2 Å into the amorphous Si₃N₄ from interface 2, Si₃N₄ under SiO₂", "stack": "SiO₂ on Si₃N₄", "series": ["regular sites of one stack as traps, in a stack of SiO₂ on Si₃N₄"], "model": "The clean cell has 264 atoms and is 11.3 × 11.3 Å in the plane. It repeats 14 Å of amorphous Si₃N₄ and 12 Å of amorphous SiO₂, with no vacuum. The two glasses are one small, fully bonded network, of about 2.8 g/cm³ in the nitride and 2.3 in the oxide. 7% of the nitride's atoms are H, which its band edges and permittivity leave out. The cell is one of 48 networks that were annealed by switching bonds under a model of springs, with 11 H atoms on chosen sorts of site. The learned potential PET-MAD relaxed the lowest, and r²SCAN chose among eight for a low energy, a clean gap and a usual density. The cell was aged until 47 anneals and pushes with PET-MAD proposed nothing that r²SCAN put 0.01 eV lower. r²SCAN then relaxed its atoms and its period. A real interface has many local structures, and this is only one.", "method": "Plane-wave PAW DFT in our DFT code, with waves that fade out about a cutoff of 510 eV and end at 561, the one k-point (¼, ¼, ¼) and 0.01 eV of Gaussian smearing. The meta-GGA r²SCAN and the screened hybrid HSE06 each relaxed all the atoms, at a fixed lattice. The learned potential PET-MAD, which knows no charge, relaxed 42 starts near this site and proposed 6 forms. Rough neutral single points, and then the relaxed states' orbitals, suggested which charges could be stable with the Fermi level between about -0.2 and 4.7 eV on HSE06's scale below. No charge past ±4 was tried, nor past ±2 in a cell that differs from the clean one only by an O atom or an added H. r²SCAN relaxed the likeliest forms, and some that were built by rule, with the charge +1, 0, −1 or −2. In each charge that it held, it also relaxed any new form among the lowest two that another learned potential found from those forms and 32 or more distortions. That search had two rounds, whose starts and forms are counted together, repeats included. The second had more and other distortions, and handed up to twice as many forms to r²SCAN. HSE06 relaxed the lowest of them and further starts, with the charge +2, +1 or 0. Each charge's lowest state was then solved again, in every functional, with a free spin and a search for lower electronic states. A charge counts only if it stays at the defect. Its periodic images are removed by this study's own solution of Komsa and Pasquarello's model, with a Gaussian charge and a fitted dipole between layers of calculated permittivity, lined up at the far atoms. As a check, HSE06 relaxed each state again in a cell of twice the area, without that search. A layer's band edges are calculated apart, in the same functional on a k-mesh, and lined up by the potential at its inner atoms. They are the bulk material's, and lack a thin layer's confinement, though a monolayer's are those of the lone sheet. A crystal's have r²SCAN's shift from spin–orbit coupling, which nothing else has, and a glass's lie in the tails of its bands. No energy has vibrations or temperature.", "known_errors": "Against 10 measured levels of dangling bonds at Si and SiC under SiO₂, HSE06 was 0.58 eV off on average (28% of the gap). That failed our check, as it did no better between like cases than predicting no change. On Si its +1/0 levels were on average 0.31 eV too low (28%), and its 0/−1 levels 0.13 eV too high (12%). On SiC those of a C adatom over a second-layer C, which may not be the measured centre, were 2.01 eV too high (62%). Against 46 measured levels of main-group defects in bulk crystals, placed in the middle of such stacks' channels, HSE06 gave a value for 43, and was 0.13 eV off on average (7% of the gap). That missed our marks, but beat predicting no change between like cases. Against 24 measured levels of transition metals placed likewise, HSE06 was 0.18 eV off on average (13% of the gap). That passed our check. Against 9 measured levels in insulators, which are less surely assigned, HSE06 gave a value for 7, and was 0.54 eV off on average (8% of the insulator's calculated gap), mostly too low. That missed our marks, but beat predicting no change between like cases. Against 36 measured valence offsets at insulators, HSE06 was 0.73 eV off on average (36% of their size), mostly too low. That missed our marks, but beat predicting no change between like cases. HSE06's isotropic hyperfine couplings were a median of 22% from 9 measured ones. That missed our marks, but beat predicting no change between like cases. This stack's HSE06 barrier for holes from amorphous Si₃N₄ into amorphous SiO₂, as a mean over its interfaces, is 0.28 eV (11%) under one laboratory's measurement. At the nitride's K centre (a dangling bond on Si with three N behind it), HSE06 had the neutral's spin on that Si, as measured, at 6 of 6 sites, and the measured negative U at 2 of 6 sites (with no value at 1). The mean of its two levels was 1.22 eV too low (27% of the gap). This is no independent check. A 4×4 k-mesh moved r²SCAN's formation energies of seven defects by up to 0.03 eV (about 1%) in a stack on Si that is 12 Å wide, and a Si vacancy's by 0.18 eV (about 5%) in one of 11 Å. The search for forms had one round unless the method says two, and it can miss a lower one, above all in a glass. After one round, a harder search put some charge over 0.1 eV lower in r²SCAN in 18 of 70 random defects, by 0.55 eV on average (19% of those formation energies) and up to 1.3. After two, a third round did so in 8 of 50 others, by 0.47 eV on average (23% of those formation energies) and up to 1.0. A state with fewer than two unpaired electrons had our DFT code's light search for lower electronic states, and its standard one lowered none of 180 such states. In 139 defects, VASP's r²SCAN levels on the same structures differed by 0.02 eV on average (0.8% of the first layer's HSE06 gap).", "notes": ["The clean stack has this site as it stands, so the formation energies are only those of charging or reshaping it.", "A level within about 1 eV of an edge of amorphous Si₃N₄ may be that of a carrier which the glass traps by itself, beside the defect.", "At a level outside the gap of amorphous Si₃N₄, one of the two charges would in time give its carrier to those bands. It stays at the defect here, since this thin cell's gap is wider or its own atoms hold it."], "conventions": "Edges, levels and orbitals count from each functional's own valence edge of amorphous Si₃N₄, where that layer comes nearest to the defect. A formation energy has the Fermi level there. Atoms keep their numbers in the clean stack. The near atoms' places count from the defect's centre, with z across the layers. Each is at its periodic image nearest that, so a bond may cross the cell's edge. An IAO charge is an atom's charge in our DFT code's intrinsic atomic orbitals. A distortion includes any shift of whole layers against each other, which so small a cell can exaggerate.", "the_site_in_the_clean_stack_in_HSE06": {"atoms": [{"atom": "N40", "bonds_angstrom": ["Si 1.755", "Si 1.776", "Si 1.805"], "bond_angles_degrees": [88.1, 120.0, 136.0], "iao_charge": -1.07}]}, "band_edges_eV": {"HSE06": {"amorphous Si₃N₄": {"valence": 0.0, "conduction": 4.44}, "amorphous SiO₂": {"valence": -2.34, "conduction": 5.13}}, "HISS": {"amorphous Si₃N₄": {"valence": 0.0, "conduction": 5.27}, "amorphous SiO₂": {"valence": -2.55, "conduction": 5.99}}, "TASK": {"amorphous Si₃N₄": {"valence": 0.0, "conduction": 4.51}, "amorphous SiO₂": {"valence": -2.29, "conduction": 6.21}}, "r²SCAN": {"amorphous Si₃N₄": {"valence": 0.0, "conduction": 3.55}, "amorphous SiO₂": {"valence": -2.12, "conduction": 4.25}}}, "lowest held charges as the Fermi level rises through the gap of amorphous Si₃N₄": {"HSE06": ["0"], "HISS": ["+1", "0"], "TASK": ["0"], "r²SCAN": ["0"]}, "charge_states": [{"charge": "+1", "in_HSE06": {"net_spin_moment_mu_B": 1, "atoms": [{"atom": "N40", "bonds_angstrom": {"Si165": 1.764, "Si134": 1.767, "Si118": 1.781}, "bond_angles_degrees": [88.3, 120.4, 135.4], "iao_charge": -1.06, "iao_charge_in_the_clean_stack": -1.07}, {"atom": "N65", "bonds_angstrom": {"Si134": 1.8, "Si121": 1.825, "Si163": 1.977}, "bond_angles_degrees": [108.8, 117.4, 126.7], "iao_charge": -0.79, "iao_charge_in_the_clean_stack": -1.12}], "largest_move_of_a_host_atom_angstrom": {"within 5 Å": 0.14, "beyond": 0.04}, "hirshfeld_spins": {"N65": 0.59, "N43": 0.1}, "hyperfine_couplings_MHz": [{"atom": "N65", "isotope": "N-14", "isotropic": 31.2, "principal_values": [-3.7, -3.3, 100.5]}, {"atom": "Si90", "isotope": "Si-29", "isotropic": -23.4, "principal_values": [-29.4, -20.7, -20.1]}, {"atom": "Si134", "isotope": "Si-29", "isotropic": 26.2, "principal_values": [25.2, 26.2, 27.2]}, {"atom": "Si121", "isotope": "Si-29", "isotropic": 25.5, "principal_values": [24.8, 25.5, 26.2]}], "localised_orbitals": [{"spin": "down", "filling": 0.0, "share_on_the_near_atoms": 0.68, "largest_shares": {"N65": 0.54, "N43": 0.1}}], "included_correction_for_periodic_images_eV": 0.12, "near_atoms_angstrom": {"N40": [-0.04, 0.0, 0.01], "Si134": [1.41, 0.84, 0.57], "Si165": [-0.54, -0.78, -1.5], "Si118": [-0.04, -0.92, 1.54], "N30": [1.34, -0.02, 2.08], "N48": [0.55, -2.02, -1.47], "N16": [1.21, 2.44, 0.01], "N11": [0.42, -2.53, 1.17], "N54": [-2.01, -1.7, -1.57], "Si178": [1.42, -2.71, -0.24], "N27": [-1.26, -0.75, 2.74], "N24": [-0.38, -0.14, -3.13], "N53": [-1.53, 2.72, -0.54], "N65": [3.17, 0.52, 0.33], "Si136": [0.03, 3.03, -1.13], "H87": [1.69, -0.72, -2.78], "N2": [-2.39, 1.58, 1.73], "Si121": [3.37, -0.55, -1.14], "Si163": [4.55, 0.42, 1.73]}}, "change of HSE06's formation energy in a cell of twice the area, eV": -0.01}, {"charge": "0", "formation_energy_eV": {"HSE06": 0.0, "HISS": 0.0, "r²SCAN": 0.0}, "in_HSE06": {"net_spin_moment_mu_B": 0, "atoms": [{"atom": "N40", "bonds_angstrom": {"Si165": 1.754, "Si118": 1.776, "Si134": 1.805}, "bond_angles_degrees": [88.1, 120.0, 136.0], "iao_charge": -1.07, "iao_charge_in_the_clean_stack": -1.07}], "largest_move_of_a_host_atom_angstrom": {"within 5 Å": 0.0, "beyond": 0.0}, "included_correction_for_periodic_images_eV": 0.0, "near_atoms_angstrom": {"N40": [0.0, 0.0, 0.0], "Si165": [-0.52, -0.78, -1.49], "Si118": [-0.02, -0.91, 1.53], "Si134": [1.5, 0.83, 0.58], "N30": [1.31, -0.01, 2.11], "N48": [0.55, -2.03, -1.48], "N16": [1.21, 2.45, 0.03], "N11": [0.43, -2.53, 1.16], "N54": [-2.0, -1.7, -1.57], "Si178": [1.45, -2.71, -0.25], "N27": [-1.27, -0.75, 2.72], "N24": [-0.38, -0.14, -3.13], "N53": [-1.53, 2.72, -0.54], "Si136": [0.03, 3.02, -1.11], "N65": [3.2, 0.58, 0.34], "H87": [1.76, -0.8, -2.75], "N2": [-2.4, 1.59, 1.73]}}, "change of HSE06's formation energy in a cell of twice the area, eV": 0.0}], "charges_tried_and_not_held": {"HSE06": {"+2": "the charge or a change of bonds went elsewhere in the stack"}, "r²SCAN": {"+1": "a hole lay in the stack's own filled states, wholly or in part", "−1": "the charge or a change of bonds went elsewhere in the stack", "−2": "the charge or a change of bonds went elsewhere in the stack"}}, "agreement_of_the_functionals": {"formation_energies_of_one_sign": "0 of 1"}, "run_times": ["r²SCAN relaxation in our DFT code (264 atoms): 37 s on 16 vCPUs (AMD EPYC).", "search of the defect's forms with the learned potential PET-MAD, 2 runs (264 atoms): 201 to 312 s each on 16 vCPUs (AMD EPYC).", "r²SCAN single point with a search for lower states in our DFT code (264 atoms): 89 s on 16 vCPUs (AMD EPYC).", "r²SCAN rough single points on the proposed forms in our DFT code (264 atoms): 75 s on 16 vCPUs (AMD EPYC 9755).", "r²SCAN relaxation in our DFT code, 5 runs (264 atoms): 11 to 23 s each on one H100.", "relaxations with a learned potential, and not DFT, 2 runs (264 atoms): 6 to 10 s each on one shared H100.", "r²SCAN single point with a search for lower states in our DFT code (264 atoms): 11 s on one H100.", "HSE06 relaxation in our DFT code (264 atoms): 22 s on one H200.", "HSE06 single point with a search for lower states in our DFT code (264 atoms): 29 s on one H200.", "HSE06 relaxation in our DFT code, 5 runs (264 to 528 atoms): 13 to 58 s each on one H100.", "HSE06 single point with a search for lower states in our DFT code, 3 runs (264 atoms): 28 to 34 s each on one H100.", "HISS single point with a search for lower states in our DFT code, 2 runs (264 atoms): 42 to 63 s each on one H100.", "HISS single point with a search for lower states in our DFT code (264 atoms): 62 s on one H200.", "TASK single point with a search for lower states in our DFT code, 2 runs (264 atoms): 11 to 13 s each on one H100.", "TASK single point with a search for lower states in our DFT code (264 atoms): 92 s on 16 vCPUs (AMD EPYC).", "HSE06 relaxation in our DFT code (528 atoms): 490 s on 60 vCPUs (Intel Xeon)."]}